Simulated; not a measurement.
{"formula": "BaCN2", "space_group": "Pnma", "property": "relaxed structure and formation energy", "method": {"name": "r²SCAN", "program": "dft", "known_error": "On compounds other than oxides and halides in our tests, it missed measured formation enthalpies by 0.06 eV per atom and volumes by 1.6% on average. Its competing phases and elements may have used any of our builds. Put on one zero, their energies agreed within 0.13 meV per atom in nine of ten, but about one magnetic run in fifty ended in another state."}, "notes": ["A learned potential took the relaxation's first steps, and DFT finished it. No distortion of lower symmetry was looked for, except any that an order of spins or orbitals brings, so the crystal may be unstable against one.", "The hull is built from a list of measured and predicted phases of these elements, in the same method. Most of those were relaxed by a learned potential and then loosely by DFT, which in a few left the potential's cell as it was.", "A label such as N1 counts that element's sites, in the structure's order.", "The formation energy is relative to bcc Ba, graphite and N₂ molecules.", "The gap in r²SCAN is typically 20 to 30% too narrow, by our tests."], "structure": {"cell": {"a": 12.563, "b": 4.317, "c": 5.809}, "sites": [["Ba", "4c", 0.1321, 0.25, 0.1549], ["C", "4c", 0.3771, 0.25, 0.1527], ["N", "4c", 0.3419, 0.25, 0.9547], ["N", "4c", 0.4082, 0.25, 0.3538]], "relaxed_in": "r²SCAN", "before_relaxation": {"source": "a calculated one from the Alexandria database", "space_group": "Pnma", "cell": {"a": 13.097, "b": 4.334, "c": 5.754}, "sites": [["Ba", "4c", 0.1309, 0.25, 0.1445], ["C", "4c", 0.376, 0.25, 0.1444], ["N", "4c", 0.334, 0.25, 0.9508], ["N", "4c", 0.4155, 0.25, 0.3406]]}}, "values": {"formation_energy_eV_per_atom": -0.94, "energy_above_hull_meV_per_atom": 0, "cohesive_energy_eV_per_atom": 5.75, "band_gap_eV": 3.61, "gap_is_direct": false, "least_direct_gap_eV": 3.81, "density_g_per_cm3": 3.74, "volume_Å3_per_atom": 19.69, "magnetic_order": "none", "dimensions_of_bonding": 3, "is_polar": false, "nearest_neighbours_Å": {"C–N": 1.23, "Ba–N": 2.79}, "neighbours": {"Ba": "6 N at 2.79 to 2.88 Å and 1 C at 3.08 Å [1 more C at 3.39 Å]", "C": "2 N at 1.23 Å (177° apart) and 1 Ba at 3.08 Å", "N1": "1 C at 1.23 Å and 3 Ba (2 at 2.79 and 1 at 2.88 Å)", "N2": "1 C at 1.23 Å and 3 Ba (1 at 2.81 and 2 at 2.82 Å)"}, "lowest_mixture_of_other_formulas": [{"formula": "BaN2", "space_group": "C2/c", "share_of_atoms": 0.75, "formation_energy_eV_per_atom": -0.68, "structure_is_from": "the Materials Project"}, {"formula": "C", "share_of_atoms": 0.25}], "energy_above_that_mixture_meV_per_atom": -429}, "measured": ["Measured on BaCN2 (orthorhombic, Pn21a or Pnma): density 3.11 g/cm³ (single crystal, X-ray density, X-ray diffraction).", "Measured on BaCN2 (phase not stated): formation enthalpy -63.8 kcal/mol (298 K)."], "notes_on_the_results": {"notes": ["Through its 6 N, Ba shares edges with 4 Ba, and corners with 4 Ba (Ba–N–Ba 111°). That count leaves out C.", "Another structure of this formula, one from our own calculations in space group I4/mcm, lies 1 meV per atom below the crystal, which counts as a tie, and its volume is about 17% smaller.", "No moments survive from a start with parallel spins.", "The band gap is indirect, from a point near k = (0, 0, 0.48) to Γ. The least direct gap lies at Γ. Here k is in the reciprocal axes of the conventional cell."]}, "run_times": {"relaxation_and_ground_state": ["The learned potential PET-MAD, first guess at the structure, which DFT may not use (16 atoms): 13 s on 4 vCPUs (Intel Xeon).", "r²SCAN single point, 2 runs (16 atoms): 15 s (120 k-points) and 17 s (32 k-points, spin-polarised) on 4 vCPUs (AMD EPYC).", "r²SCAN relaxation (16 atoms, 32 k-points, 7 steps): 25 s on 4 vCPUs (AMD EPYC).", "r²SCAN single point with band energies (16 atoms, 32 k-points, bands at 73 k-points): 10 s on 16 vCPUs (AMD EPYC).", "r²SCAN single point with band energies, 2 runs (16 atoms, 32 k-points): 11 s (bands at 8 k-points) and 14 s (bands at 18 k-points) on 4 vCPUs (AMD EPYC).", "Together these used 9.0 vCPU-minutes."]}}